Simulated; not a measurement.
{"material": "amorphous Zn₆₂Sn₃₈ oxide", "family": "amorphous oxide semiconductors", "design": {"base": "Sn", "second": "Zn", "second_percent": 62, "third": null, "third_percent": 0, "fourth": null, "fourth_percent": 0}, "nominal_atomic_percent": {"O": 57.98, "Sn": 15.97, "Zn": 26.05}, "method": "One cell of this glass, which learned potentials quenched from the melt and DFT then relaxed. One cell's values scatter about the glass's. Springs kept the hot anions from pairing. So fast a quench leaves more disorder than a real glass has, and the composition may really crystallise or unmix. VASP then calculated the cells in r²SCAN+rVV10 at one k-point, without spin. A cell counts as relaxed if no force is over 0.15 eV/Å. A learned potential proposes how the ions follow a strain or a field, and directions in which it slides are pinned. That can leave one cell's modulus a fifth too high. The moduli are Voigt's averages, an upper bound. Neighbours are counted within 1.32 times the cation's usual distance to its three nearest anions, and their means are over the cations. The mean bond length averages each kind of bond's median. The formation energy is from the elements' crystals and molecules, whose runs had their own cutoff and k-meshes, with no correction. The electrons' responses are plain r²SCAN's. The spectrum is of independent electrons on a finer mesh, with the empty bands raised by HSE06's shift. Tauc's line is fitted where α is 30,000 to 200,000 per cm, and no gap is given where it ends well below the cells' lowest transitions. The index is at 633 nm, from ε∞ in a finite field, with that spectrum's dispersion.", "check_against_measurements": {"summary": "Against measurements on dense films and bulk glasses of oxides and oxynitrides, this method's mean error, and its root-mean-square error in a change, were: density 1% low and 5% (45 cases); Young's modulus 18% low and 21% (29 cases); index 1% high and 3% (34 cases); dielectric constant κ 3% low and 37% (76 cases); Tauc gap 13% low and 23% (31 cases, and 1 with no value). Over amorphous materials of all sorts, they were 1% high and 2% for 50 bond lengths, and 1% high and 13% for 53 coordination numbers. No formation energy or thermal conductivity was compared.", "properties": {"density": {"bar": "met", "least_change_taken_as_resolved": "12%"}, "Young's modulus": {"bar": "missed, with an error in a change of 21% (23% among films), against a bar of 11% and 64% for predicting no change", "least_change_taken_as_resolved": "26%"}, "refractive index": {"bar": "missed, with an error in a change of 4.1% among films, against a bar of 3.5% and 19% for predicting no change", "least_change_taken_as_resolved": "7%"}, "dielectric constant κ": {"bar": "missed, with an error in a change of 37% (45% among films), against a bar of 15% and 90% for predicting no change", "least_change_taken_as_resolved": "57%"}, "mean bond length": {"bar": "missed, with an error in a change of 2.7% among films, against a bar of 2% and 22% for predicting no change", "least_change_taken_as_resolved": "4%"}, "mean coordination number": {"bar": "missed, with an error in a change of 13% (15% among films), against a bar of 10% and 69% for predicting no change", "least_change_taken_as_resolved": "17%"}}}, "atoms_in_the_cell": {"O": 58, "Sn": 16, "Zn": 26}, "density_g_per_cm3": 6.25, "youngs_modulus_gpa": 126.879, "mean_coordination": 5.0, "mean_bond_length_angstrom": 2.032, "formation_energy_ev_per_atom": -1.693, "bulk_modulus_gpa": 123.165, "shear_modulus_gpa": 47.76, "failures": [], "structure_from_the_learned_potential": {"cubic_cell_side_angstrom": 10.651, "positions_angstrom": {"O": [[1.781, 4.461, 4.322], [3.641, 10.175, 2.218], [9.829, 6.452, 0.847], [10.095, 9.885, 7.549], [2.545, 5.587, 6.966], [7.851, 3.895, 7.906], [9.442, 5.497, 3.505], [10.255, 7.119, 7.955], [10.078, 0.768, 10.105], [0.46, 7.188, 4.895], [6.054, 2.871, 10.533], [2.471, 3.071, 8.587], [9.094, 8.561, 3.137], [5.996, 2.03, 3.167], [3.88, 1.566, 10.476], [6.713, 1.267, 5.929], [4.308, 8.465, 9.175], [4.843, 0.435, 8.097], [8.433, 1.187, 2.16], [8.847, 3.224, 0.404], [6.792, 10.132, 3.406], [10.465, 4.572, 6.291], [7.164, 4.654, 2.28], [8.515, 3.23, 4.488], [7.655, 1.218, 8.903], [5.105, 3.68, 8.201], [1.996, 6.914, 9.615], [3.312, 7.722, 4.512], [6.777, 7.507, 1.02], [2.674, 4.51, 0.44], [7.735, 6.36, 8.874], [1.911, 10.382, 10.219], [5.158, 5.341, 10.486], [2.328, 8.513, 7.164], [10.342, 4.605, 8.958], [2.017, 0.603, 7.498], [4.164, 7.445, 1.485], [6.346, 6.729, 3.735], [10.41, 2.078, 7.827], [8.067, 6.301, 5.998], [1.299, 2.279, 0.363], [4.267, 4.802, 2.816], [7.256, 9.204, 8.27], [1.586, 6.127, 2.252], [0.906, 9.819, 5.28], [3.788, 3.004, 5.649], [6.06, 4.302, 5.377], [9.27, 0.337, 4.917], [0.768, 2.067, 4.991], [9.096, 9.099, 0.099], [3.803, 0.35, 5.056], [0.145, 3.492, 2.431], [5.012, 6.542, 7.07], [0.597, 0.462, 2.112], [2.938, 2.309, 2.671], [6.333, 8.652, 5.806], [1.023, 8.641, 2.184], [6.255, 10.231, 0.377]], "Sn": [[9.111, 5.463, 7.518], [3.353, 7.051, 8.141], [2.282, 4.219, 2.381], [7.551, 5.162, 4.364], [5.82, 1.022, 9.78], [7.67, 1.27, 4.146], [8.746, 10.189, 9.073], [10.119, 1.917, 1.273], [0.07, 0.774, 6.312], [10.527, 7.112, 2.822], [10.501, 3.813, 4.462], [0.36, 8.276, 6.577], [5.621, 6.008, 1.815], [4.04, 3.588, 9.962], [1.228, 1.513, 9.152], [2.561, 0.872, 1.273]], "Zn": [[6.666, 2.959, 6.753], [7.463, 8.469, 4.237], [6.994, 2.748, 1.564], [6.311, 10.283, 6.868], [2.747, 6.497, 0.63], [6.85, 7.474, 7.395], [3.784, 1.589, 6.925], [2.888, 9.419, 5.427], [7.727, 9.757, 1.657], [5.076, 7.31, 5.159], [3.151, 9.941, 8.67], [2.162, 6.187, 5.051], [6.541, 4.792, 9.19], [5.293, 8.533, 0.178], [0.267, 6.182, 9.852], [4.348, 4.617, 6.623], [2.614, 1.865, 4.551], [0.337, 9.579, 0.589], [4.976, 0.234, 3.44], [4.916, 3.397, 4.026], [1.212, 4.244, 7.655], [8.274, 7.273, 10.511], [8.964, 2.823, 9.101], [9.119, 4.775, 1.536], [2.931, 8.395, 2.683], [10.459, 10.022, 3.569]]}}, "structure_relaxed_by_dft": {"cubic_cell_side_angstrom": 10.635, "positions_angstrom": {"O": [[1.777, 4.451, 4.318], [3.638, 10.166, 2.21], [9.817, 6.446, 0.853], [10.079, 9.865, 7.55], [2.539, 5.573, 6.967], [7.844, 3.881, 7.89], [9.427, 5.484, 3.501], [10.25, 7.095, 7.948], [10.043, 0.803, 10.074], [0.449, 7.176, 4.888], [6.041, 2.882, 10.51], [2.479, 3.057, 8.569], [9.073, 8.551, 3.128], [5.992, 2.03, 3.156], [3.871, 1.568, 10.467], [6.701, 1.262, 5.92], [4.307, 8.457, 9.161], [4.824, 0.436, 8.083], [8.436, 1.171, 2.166], [8.81, 3.219, 0.412], [6.782, 10.112, 3.411], [10.45, 4.567, 6.276], [7.144, 4.656, 2.273], [8.5, 3.216, 4.476], [7.628, 1.218, 8.875], [5.094, 3.671, 8.179], [1.988, 6.919, 9.607], [3.303, 7.7, 4.511], [6.78, 7.519, 1.027], [2.666, 4.511, 0.431], [7.732, 6.341, 8.869], [1.9, 10.366, 10.202], [5.145, 5.354, 10.46], [2.324, 8.486, 7.16], [10.329, 4.579, 8.954], [2.007, 0.6, 7.473], [4.163, 7.45, 1.487], [6.337, 6.727, 3.733], [10.402, 2.089, 7.794], [8.058, 6.294, 5.993], [1.292, 2.288, 0.353], [4.26, 4.802, 2.801], [7.245, 9.18, 8.263], [1.581, 6.123, 2.241], [0.914, 9.802, 5.272], [3.772, 3.003, 5.629], [6.048, 4.299, 5.369], [9.247, 0.312, 4.924], [0.754, 2.047, 4.957], [9.104, 9.084, 0.096], [3.806, 0.351, 5.054], [0.151, 3.488, 2.42], [5.008, 6.527, 7.065], [0.605, 0.465, 2.102], [2.942, 2.314, 2.659], [6.319, 8.639, 5.803], [1.023, 8.633, 2.2], [6.266, 10.229, 0.376]], "Sn": [[9.1, 5.447, 7.513], [3.355, 7.03, 8.144], [2.277, 4.22, 2.375], [7.538, 5.158, 4.357], [5.803, 1.027, 9.76], [7.661, 1.262, 4.139], [8.724, 10.178, 9.066], [10.101, 1.918, 1.269], [0.069, 0.764, 6.299], [10.508, 7.1, 2.823], [10.483, 3.802, 4.451], [0.357, 8.263, 6.57], [5.615, 6.017, 1.812], [4.032, 3.59, 9.944], [1.224, 1.515, 9.131], [2.551, 0.875, 1.271]], "Zn": [[6.634, 2.949, 6.754], [7.463, 8.457, 4.25], [6.994, 2.741, 1.553], [6.288, 10.265, 6.859], [2.749, 6.5, 0.632], [6.836, 7.456, 7.387], [3.773, 1.594, 6.91], [2.898, 9.402, 5.428], [7.717, 9.7, 1.671], [5.065, 7.295, 5.157], [3.138, 9.922, 8.643], [2.15, 6.173, 5.057], [6.538, 4.778, 9.176], [5.287, 8.542, 0.179], [0.27, 6.161, 9.849], [4.334, 4.613, 6.597], [2.605, 1.85, 4.534], [0.347, 9.539, 0.589], [4.974, 0.235, 3.433], [4.903, 3.388, 4.014], [1.208, 4.222, 7.637], [8.267, 7.267, 10.489], [8.954, 2.808, 9.088], [9.095, 4.774, 1.53], [2.931, 8.389, 2.689], [10.456, 10.007, 3.559]]}}, "run_times": ["melt and quench on the learned potential PET-MAD-S 1.6 (with VASP's single points, to correct its pressure), 6 runs (100 atoms): 2,680 to 5,423 s each on 16 vCPUs (AMD EPYC, Intel Xeon).", "r²SCAN+rVV10 relaxation in VASP, 6 runs (100 atoms): 852 to 1,235 s each on 16 vCPUs (AMD EPYC, Intel Xeon).", "r²SCAN response to a field in VASP, 4 runs (100 atoms): 1,831 to 2,826 s each on 16 vCPUs (AMD EPYC, Intel Xeon).", "r²SCAN+rVV10 force constants in VASP, 4 runs (100 atoms): 1,451 to 2,367 s each on 16 vCPUs (AMD EPYC, Intel Xeon).", "r²SCAN+rVV10 elastic constants in VASP, 6 runs (100 atoms): 2,234 to 4,040 s each on 16 vCPUs (AMD EPYC, Intel Xeon).", "HSE06 levels in VASP, 4 runs (100 atoms): 333 to 401 s each on 16 vCPUs (AMD EPYC).", "r²SCAN optical spectrum in VASP, 4 runs (100 atoms): 1,549 to 1,960 s each on 16 vCPUs (AMD EPYC, Intel Xeon)."]}